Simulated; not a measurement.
{"film": "amorphous Al₂SiO₅", "guest": "Ti", "charge": "0", "method": "Plane-wave PAW DFT in our DFT code, at Γ, in fixed periodic cells with one added atom of the guest. Many starts were proposed by a learned potential, and r²SCAN found every structure here, with a cutoff of 330 eV, coarse grids and a held total spin. Energies are single points at those structures, with a free spin and the program's search for lower electronic states, in r²SCAN, r²SCAN+rVV10 and PBEsol at 570 eV, and in HSE06 and DD-PBE0 at 510 eV. (The cutoffs are smooth, and the program's warnings quote their upper ends, 10% higher.) Another method may prefer another site, spin or path than r²SCAN's. DD-PBE0 is PBE0 with 1/ε∞ of exact exchange, here 0.39. A full shell with a wide gap was tested for a magnetic state only in r²SCAN. There is no spin–orbit coupling, and no thermal or zero-point term. A cell's highest filled and lowest empty Kohn–Sham levels are given where they lie at the guest, shifted for its images, which can put them outside the gap.", "cells": "The film is modelled by 6 periodic cells, with no surface, which were chosen from 8 for a low energy, a wide gap and few dangling bonds. First the learned potential PET-MAD-S 1.6 quenched them from the melt at a median rate of about 70 K/ps, with springs to keep hot anions from pairing. r²SCAN, in an earlier build of our DFT code, then aged each by keeping whichever of over 100 local disturbances lowered it, and r²SCAN+rVV10 relaxed it to zero stress. This record uses 2 of them.", "check_against_measurements": "This film and charge haven't been checked. In the method's main check, which it missed, singly charged ions' barriers in SiO₂ and As₂Se₃ were about a quarter too low. Six looser comparisons were from 56% too low to 31% too high, and four disputed or doubtful measurements were missed by factors of 2 to 9.", "known_errors": "Cells' barriers scatter by a median 21% of their mean. A missed chain leaves a barrier too high, and a missed site too low. Searched twice as hard from another seed, 11 barriers under 2.8 eV moved by a mean of 7% (37% at worst). Higher ones are usually too high: 11 moved by a mean of 12% (39% at worst), mostly downwards. The RPA, at r²SCAN's structures, differed from 113 full shells' barriers by a mean of 4%, and VASP's r²SCAN from 14 barriers by 1%. In cells four times as large, 9 barriers at charge +1 moved by a mean of 1.4%, and 3 other saddles weren't found again. Real films have rarer and deeper traps, and other defects, than a few small cells do.", "film_alone": {"atoms_in_a_cell": {"Al": 28, "O": 70, "Si": 14}, "density_g_per_cm3": 2.85, "r²SCAN_permittivity_at_Γ_as_a_median_of_three_cells": {"static": 6.53, "optical": 2.55}, "gap_at_Γ_eV": {"r²SCAN": 4.64, "r²SCAN+rVV10": 4.55, "PBEsol": 3.92, "HSE06": 5.75, "DD-PBE0": 7.94}}, "definitions": "A cell's barrier is the highest top on the lowest chain of hops found that takes the guest from its lowest site to a site at least 10 Å away, and counts from the lowest site. The search, in r²SCAN, pulled the guest from the low sites in many directions, ran elastic bands between some of them, converged the saddles that mattered, and relaxed to both sides of each. The other methods were run only at the first site and r²SCAN's one or two highest tops, so they can miss their own highest. It's that atom's own barrier, with no field and no other defect. The charge is the whole cell's, and the barrier has no correction for its images. The film's strain energy is that of its atoms as they stand, with the guest taken away, over the untouched film. Its lasting change compares the last site with the first, each emptied and relaxed. Two of the film's atoms count as bonded up to 0.33 Å over their covalent radii's sum, unless both are Si, Ge, B or P and they share two or more N, O or C neighbours. A bond is listed as broken or made only if their distance also changes by over 0.5 Å, and a metal's contacts with metals, Si or Ge aren't listed.", "this_charge's_mean_energy_over_the_stablest_at_mid-gap_eV": {"r²SCAN": 1.29, "HSE06": 2.0}, "mean_barrier_eV": {"r²SCAN": 2.15, "r²SCAN+rVV10": 2.15, "PBEsol": 1.98, "HSE06": 2.09, "DD-PBE0": 2.11}, "methods_spread_percent_of_r²SCAN's": 8, "methods_agree_on_the_cells'_order": true, "rates": {"about": "log₁₀ of the rate a second of such a move, from each method's mean barrier, with an assumed prefactor of 10¹³ a second, no field, and the film and the charge unchanged. An error of 0.2 eV is 1.5 powers of ten at 400 °C.", "100 °C": {"r²SCAN": -16.0, "r²SCAN+rVV10": -16.0, "PBEsol": -13.7, "HSE06": -15.2, "DD-PBE0": -15.5, "r²SCAN's_slowest_and_fastest_cells": [-21.3, -10.8]}, "400 °C": {"r²SCAN": -3.1, "r²SCAN+rVV10": -3.1, "PBEsol": -1.8, "HSE06": -2.6, "DD-PBE0": -2.8, "r²SCAN's_slowest_and_fastest_cells": [-6.0, -0.2]}}, "by_cell": {"cell 1": {"search": "5 paths that a learned potential proposed, 923 pulls (22 of them drawing together atoms of the film that had lost a bond) and 24 bands met 335 sites and 66 converged saddles, in 31,151 force calls, of which the last 4,050 gained little or nothing. It had gone on from a lower site that was found after it first ended.", "barrier_eV": {"r²SCAN": 1.76, "r²SCAN+rVV10": 1.8, "PBEsol": 1.63, "HSE06": 1.67, "DD-PBE0": 1.71}, "r²SCAN": {"lowest_site": {"film's_bonds_changed": {"broken": {"Al–O": 13, "Si–O": 1}, "made": {"Al–O": 11}}, "neighbours_Å": "O 2.16, O 2.27, O 2.29, O 2.31, O 2.31", "guest's_Bader_charge_e": 1.63, "cell's_moment_μB": 2.0, "guest's_Hirshfeld_moment_μB": 1.76, "highest_filled_level": {"over_the_film's_valence_edge_eV": 2.42, "share_on_the_guest": 0.85}, "lowest_empty_level": {"over_the_film's_valence_edge_eV": 3.92, "share_on_the_guest": 0.82}, "film's_strain_energy_eV": 7.29, "atoms_within_3.6_Å_of_the_guest_xyz": "O -1.76 0.15 1.24; O 0.71 -1.72 -1.30; O 0.72 -0.75 2.04; O -1.41 -0.44 -1.77; O -0.20 2.27 -0.39; Si -0.27 -1.30 -2.57; O 2.67 0.72 -0.98; Al -2.54 -1.51 1.23; Si 1.66 0.44 2.79; O 2.76 0.62 1.67; Si -1.42 2.83 -1.39; O -1.20 -2.48 2.11; Si 3.20 1.43 0.36; O 0.71 1.65 3.05; Si -2.50 1.33 2.16; Si 1.15 3.36 -0.40; Si -0.01 -1.80 3.09"}, "highest_top": {"distance_from_the_lowest_site_Å": 2.7, "film's_bonds_changed_since_then": {"broken": {"Al–O": 2}, "made": {"Al–O": 3}}, "neighbours_Å": "O 2.05, O 2.05, O 2.08, O 2.38, O 2.62, O 2.71", "guest's_Bader_charge_e": 1.58, "cell's_moment_μB": 2.0, "guest's_Hirshfeld_moment_μB": 1.7, "highest_filled_level": {"over_the_film's_valence_edge_eV": 2.54, "share_on_the_guest": 0.84}, "lowest_empty_level": {"over_the_film's_valence_edge_eV": 3.9, "share_on_the_guest": 0.8}, "film's_strain_energy_eV": 7.95, "atoms_within_3.6_Å_of_the_guest_xyz": "O 0.95 -0.43 1.76; O -1.64 0.33 1.19; O -0.24 0.25 -2.05; O 2.14 0.24 -1.01; Si 1.21 1.16 -1.97; O 0.77 2.31 -0.95; O -1.81 -2.02 -0.12; Si 1.72 -1.82 1.45; Si -2.63 -0.94 0.76; O 0.56 -2.78 0.86; Al 0.04 0.13 3.16; O 2.79 -1.78 0.28; Al -1.93 2.17 1.74; Si -1.50 0.77 -2.98; O -0.53 1.83 2.91; Si 3.16 -1.07 -1.12"}, "hops": [{"top_eV": 1.0, "neighbours_at_the_top_Å": "O 2.05, O 2.10, O 2.13, O 2.19, O 2.80, O 2.81", "next_site_eV": 0.82, "neighbours_there_Å": "O 2.08, O 2.11, O 2.14, O 2.17, O 2.38, O 2.66", "guest_moves_Å": 1.8, "film's_largest_move_Å": 0.8}, {"top_eV": 1.76, "neighbours_at_the_top_Å": "O 2.05, O 2.05, O 2.08, O 2.38, O 2.62, O 2.71", "next_site_eV": 1.31, "neighbours_there_Å": "O 2.01, O 2.04, O 2.14, O 2.23, O 2.58, O 2.71", "guest_moves_Å": 1.9, "film's_largest_move_Å": 0.3}, {"top_eV": 1.67, "neighbours_at_the_top_Å": "O 2.02, O 2.11, O 2.12, O 2.27, O 2.76", "next_site_eV": 0.14, "neighbours_there_Å": "O 2.21, O 2.23, O 2.28, O 2.35, O 2.38, O 2.51", "guest_moves_Å": 2.1, "film's_largest_move_Å": 0.7}, {"top_eV": 0.86, "neighbours_at_the_top_Å": "O 2.13, O 2.16, O 2.22, O 2.28", "next_site_eV": 0.41, "neighbours_there_Å": "O 2.10, O 2.23, O 2.31, O 2.32, O 2.38, O 2.43", "guest_moves_Å": 2.2, "film's_largest_move_Å": 0.5}, {"top_eV": 0.88, "neighbours_at_the_top_Å": "O 2.01, O 2.11, O 2.14, O 2.16, O 2.71", "next_site_eV": 0.34, "neighbours_there_Å": "O 2.12, O 2.17, O 2.24, O 2.37, O 2.37, O 2.54", "guest_moves_Å": 2.3, "film's_largest_move_Å": 0.5}, {"top_eV": 1.02, "neighbours_at_the_top_Å": "O 2.02, O 2.08, O 2.17, O 2.80", "next_site_eV": 0.73, "neighbours_there_Å": "O 2.15, O 2.17, O 2.20, O 2.24, O 2.26, O 2.60", "guest_moves_Å": 2.7, "film's_largest_move_Å": 0.5, "lesser_sites_passed": 2}], "film's_bonds_changed_at_the_end": {"broken": {"Al–O": 1}, "made": {"Al–O": 2}}, "lasting_change_in_the_film_eV": -0.22}}, "cell 2": {"search": "9 paths that a learned potential proposed, 727 pulls (86 of them drawing together atoms of the film that had lost a bond) and 32 bands met 362 sites and 69 converged saddles, in 32,233 force calls, of which the last 1,944 gained little or nothing.", "barrier_eV": {"r²SCAN": 2.54, "r²SCAN+rVV10": 2.5, "PBEsol": 2.34, "HSE06": 2.51, "DD-PBE0": 2.5}, "r²SCAN": {"lowest_site": {"film's_bonds_changed": {"broken": {"Al–O": 5, "Si–O": 1}, "made": {"Al–O": 5}}, "neighbours_Å": "O 1.95, O 2.09, O 2.19, O 2.23, O 2.28, O 2.38, Al 2.53", "guest's_Bader_charge_e": 1.5, "cell's_moment_μB": 0.0, "guest's_Hirshfeld_moment_μB": 0.04, "highest_filled_level": {"over_the_film's_valence_edge_eV": 2.59, "share_on_the_guest": 0.56}, "lowest_empty_level": {"over_the_film's_valence_edge_eV": 4.27, "share_on_the_guest": 0.74}, "film's_strain_energy_eV": 8.94, "atoms_within_3.6_Å_of_the_guest_xyz": "O -1.23 1.51 -0.11; O -1.91 -0.85 0.00; O 0.71 1.53 1.39; O 0.30 -1.11 -1.91; O 2.10 -0.41 0.78; O 0.14 -2.36 0.25; Al 0.37 -1.66 1.87; Si 2.10 0.85 1.87; Si 0.10 -2.63 -1.34; Al -2.94 0.67 0.18; Al -0.83 2.35 1.79; Si 0.84 -0.15 -3.15; O 2.23 0.27 -2.49; O -0.24 1.04 -3.19; O 0.85 3.16 -0.84; O -2.05 1.27 2.53; Al -0.89 3.29 -0.87; Al -2.55 -2.39 -0.46"}, "highest_top": {"distance_from_the_lowest_site_Å": 9.8, "film's_bonds_changed_since_then": {"broken": {"Al–O": 6, "Si–O": 1}, "made": {"Al–O": 4, "Si–O": 1}}, "neighbours_Å": "O 1.78, O 2.09, O 2.24, O 2.25, O 2.65, O 2.85", "guest's_Bader_charge_e": 1.57, "cell's_moment_μB": 0.0, "guest's_Hirshfeld_moment_μB": 0.2, "highest_filled_level": {"over_the_film's_valence_edge_eV": 3.84, "share_on_the_guest": 0.57}, "film's_strain_energy_eV": 9.52, "atoms_within_3.6_Å_of_the_guest_xyz": "O -1.54 0.85 -0.23; O 1.95 0.69 0.30; O 0.45 1.25 -1.80; O -1.18 -1.92 0.08; O 1.11 -0.43 2.38; O -1.17 0.47 2.56; Al -2.15 0.99 -1.90; Al 0.12 2.86 -1.05; Si 2.51 0.12 1.76; Si -1.62 -2.23 -1.59; O -2.47 -0.81 -1.86; Si -1.98 -2.15 1.48; Si -0.26 -0.62 3.29; Si 0.34 0.71 -3.33; Si -1.07 3.20 1.11; O -0.93 -2.09 2.73; O -3.09 -0.96 1.57"}, "hops": [{"top_eV": 1.45, "top_is": "the highest point of a pull or a band, as no saddle converged", "neighbours_at_the_top_Å": "O 1.93, O 2.08, O 2.09, O 2.13, O 2.23", "next_site_eV": 0.95, "neighbours_there_Å": "O 1.82, O 2.02, O 2.10, O 2.12, O 2.23, Al 2.81", "guest_moves_Å": 2.5, "film's_largest_move_Å": 1.5, "lesser_sites_passed": 4}, {"top_eV": 2.34, "neighbours_at_the_top_Å": "O 1.77, O 1.92, O 2.21, Al 2.54, O 2.73, O 2.80", "next_site_eV": 1.38, "neighbours_there_Å": "O 1.91, O 2.04, O 2.18, O 2.20, O 2.22", "guest_moves_Å": 2.2, "film's_largest_move_Å": 2.4, "lesser_sites_passed": 2}, {"top_eV": 1.62, "neighbours_at_the_top_Å": "O 1.99, O 2.19, O 2.25, O 2.29, O 2.43", "next_site_eV": 1.3, "neighbours_there_Å": "O 1.92, O 1.93, O 2.19, O 2.28, O 2.33", "guest_moves_Å": 3.9, "film's_largest_move_Å": 1.0, "lesser_sites_passed": 3}, {"top_eV": 1.88, "top_is": "the highest point of a pull or a band, as no saddle converged", "neighbours_at_the_top_Å": "O 1.90, O 1.94, O 1.98, O 2.77, Si 3.11", "next_site_eV": 1.35, "neighbours_there_Å": "O 1.99, O 2.01, O 2.04, O 2.06, Si 2.29", "guest_moves_Å": 2.4, "film's_largest_move_Å": 1.3, "lesser_sites_passed": 1}, {"top_eV": 2.47, "neighbours_at_the_top_Å": "O 1.80, O 1.97, O 2.21, Si 2.32, O 2.36, O 2.82", "next_site_eV": 0.51, "neighbours_there_Å": "O 1.75, O 2.05, O 2.22, O 2.27, Si 2.42, Al 2.69", "guest_moves_Å": 1.4, "film's_largest_move_Å": 1.7, "lesser_sites_passed": 1}, {"top_eV": 2.54, "neighbours_at_the_top_Å": "O 1.78, O 2.09, O 2.24, O 2.25, O 2.65, O 2.85", "next_site_eV": 2.12, "neighbours_there_Å": "O 1.75, O 1.91, O 2.01, O 2.15, Si 2.56", "guest_moves_Å": 1.7, "film's_largest_move_Å": 1.0, "lesser_sites_passed": 1}], "film's_bonds_changed_at_the_end": {"broken": {"Al–O": 6, "Si–O": 2}, "made": {"Al–O": 4}}, "lasting_change_in_the_film_eV": -5.9}}}, "doubts": ["Some of these results are doubtful; see the notes after them."], "notes_on_the_results": {"doubts": ["At the highest top in cell 2, the state in HSE06 and DD-PBE0 has a moment of about 2 μB, but the structure was found with 0.", "In cell 2 the single points put the barrier far from the search's own, so an electronic state probably differs.", "The search in cell 2 was still finding lower chains or sites near its end."]}, "run_times": ["further relaxations at one charge, in r²SCAN at the searches' cutoff, in our DFT code, 2 runs (113 atoms): 112 to 157 s each on one H100.", "a stretch of the search for hops, in r²SCAN at the searches' cutoff, in our DFT code, 8 runs (113 atoms): 465 to 4,249 s each on one H100.", "searches for saddles and their ends with a learned potential, and not DFT, 4 runs (113 atoms): 256 to 477 s each on one shared H100.", "saddles from proposed paths, in r²SCAN at the searches' cutoff, in our DFT code, 2 runs (113 atoms): 229 to 297 s each on one H100.", "bands that could complete a lower chain, in r²SCAN at the searches' cutoff, in our DFT code, 5 runs (113 atoms): 44 to 122 s each on one H100.", "relaxations of the film with the guest taken out, in r²SCAN at the searches' cutoff, in our DFT code, 3 runs (112 atoms): 279 to 603 s each on 4 vCPUs (AMD EPYC 9755).", "single points in r²SCAN, with the search for lower states, in our DFT code, 9 runs (112 to 113 atoms): 117 to 1,503 s each on 8 vCPUs (AMD EPYC 9755).", "single points in r²SCAN, then r²SCAN+rVV10, then PBEsol, with the search for lower states, in our DFT code, 6 runs (113 atoms): 343 to 868 s each on 8 vCPUs (AMD EPYC 9755).", "single points in HSE06, then DD-PBE0, with the search for lower states, in our DFT code, 6 runs (113 atoms): 30 to 65 s each on one H100."]}